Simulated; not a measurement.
{"property": "core-level binding energies and their shifts (XPS)", "surface": "Mo(110), with half a layer of O in threefold hollows (2×1)", "species": "Ru(chd)(CO)3 (tricarbonyl(1,3-cyclohexadiene)ruthenium), adsorbed whole. 2 of its C are each bonded to 3 Mo of the surface; 2 of its O are each bonded to 2 Mo of the surface. Within the slab 4 Mo–O bonds opened and 4 Mo–O bonds formed.", "structure_from": "r²SCAN+rVV10 in our DFT code relaxed it, after a search with a learned potential. It's the lowest structure found in which the adsorbate stays whole, and its reactions, which may lead lower, weren't searched for. In that functional it lies at -2.30 eV from the clean slab and the free adsorbate.", "series": ["Core levels after adsorption of compounds of Ru on Mo(110), with half a layer of O in threefold hollows (2×1), changing the ligands", "Core levels after adsorption of Ru(chd)(CO)3 on metals with adsorbed O, changing the metal, with its usual cover of O", "Core levels after adsorption of Ru(chd)(CO)3 on the metals, nitrides and oxides that meet in selective deposition, changing the surface"], "slab": "The slab was cut from the bulk crystal, with 4 atomic layers. The lowest 2 are held at the bulk's places. Here its cell has 64 Mo, 11 O, Ru, 9 C and 8 H in all, on 1.12 nm², which makes 0.89 of the added species per nm². The pattern of O is borrowed from W(110).", "definition": "A binding energy is the energy that takes one electron out of that atom's core shell, with the other electrons relaxed and the nuclei held, as in the main line of an X-ray photoelectron spectrum (XPS). It counts from the Fermi level. For a shift from a gas, the clean face's work function is added. A shift is this line less the other, so that a positive one is a higher binding energy. Its initial-state part is the change in the depth of the shell's Kohn–Sham level without a hole, and its final-state part is the rest, which is negative where the hole is better screened. Satellites, multiplets and vibrations are left out.", "method": "Plane-wave PAW DFT in VASP 6.6.1, in r²SCAN, RPBE and PBEsol, all on that one structure, with a cutoff of 450 eV, real-space projectors, Gaussian smearing of 0.15 eV, a Γ-centred 3×3 mesh, and the Coulomb kernel cut off across the vacuum. The PAW files are Mo_sv, O, Ru, C and H. Each energy is the difference of two self-consistent total energies, with and without the hole (ΔSCF). The hole is spherical and has no spin, and the rest of the core is frozen. The runs have no spin. The electron goes to the Fermi level. Our own classical correction, for a charge and its mirror image with the calculated dipole, takes out the repulsion of the hole's periodic images. Charges are Bader's, from critic2, and count the hole's own. They're only a rough guide to a shift, since a hole makes its atom's basin swell, and the border between two atoms of one element moves easily. So a species' gain of Bader electrons overstates what the hole draws from the slab, most of all where its atom is bonded to the surface. A bond here is a distance within about 0.4 Å of the sum of two covalent radii.", "scale": "The calculation gives only differences, so each functional is made to match one measured line of each element, which no shift depends on: Ru 3d5/2 at 280 eV from the Fermi level in ruthenium (as given by the X-Ray Data Booklet); O 1s at 539.9 eV in H2O gas (as given by Ozaki et al., 2016); C 1s at 290.84 eV in CH4 gas (as given by Wang and Chong, 2025); Mo 3d5/2 at 227.9 eV from the Fermi level in molybdenum (as given by the X-Ray Data Booklet).", "known_errors": "Our lab check was on faces of metals, clean and with atoms or small molecules. r²SCAN missed 19 measured shifts of the substrate's own top atoms by 0.07 eV on average, or 20% of their mean size (RPBE by 0.06 eV and PBEsol by 0.06 eV), and by 0.1 at most, and had the right sign in 15 of the 15 of 0.2 eV or more. It missed 34 binding energies by 0.20 eV on average, or 0.05% (RPBE by 0.26 eV and PBEsol by 0.27 eV), and by 0.7 at most. In a change of those from one species or surface to another it missed by 0.29 eV, or 23% of the changes' mean size. That met our own marks. It had no case like this one, with such a species on this sort of substrate, so these values' errors may be larger. A transition metal's own line in a compound is less sure: r²SCAN missed 6 measured shifts of Ti, Cr, Fe and Co between gases by 0.45 eV on average, or 18% (HSE06 by 0.30 eV). The scale of Ru is set in a metallic crystal, and carries over to other materials less well. On such scales r²SCAN's binding energies of gases were off from measurements by -0.1 to +0.1 eV for Sn, -1.2 to -0.3 eV for Ti, -1.1 to -0.3 eV for Cr, +0.3 to +0.4 eV for Fe and +0.2 to +0.9 eV for Co (at most 0.3%), and no other element was tested. A distance between such a line and another element's has that error too, and shifts between like compounds should be surer. On the molecules by which we chose the PAW files, r²SCAN's shifts differed on average from those of all-electron PySCF, whose whole core relaxes, by 0.34 eV for Ru (5%; 3 molecules; 0.07 eV in the final-state part alone), 0.03 eV for O (2%; 8 molecules; 0.05 eV in the final-state part alone), 0.05 eV for C (1%; 10 molecules; 0.03 eV in the final-state part alone) and 0.17 eV for Mo (3%; 4 molecules; 0.04 eV in the final-state part alone). In tests on Al, Cu or Ru, a line moved by 0.02 eV on average and 0.07 at most with the holes twice as far apart, at the same coverage (6 holes, in PBEsol); by 0.01 eV on average and 0.02 at most with a finer k-mesh (6 holes, in PBEsol); by 0.04 eV on average and 0.14 at most with a cutoff of 600 eV and exact projectors (6 holes, in r²SCAN). At the top of a tall species the holes' distance moved one by 0.11 eV. No thicker slab of a metal was tested. No shift of a surface species from a free molecule was checked against measurements, and such a one also has the error of the face's vacuum level. The lines are for this coverage, and include the field of the species in the other cells. In three PBEsol tests outside metals, a quarter of the coverage moved a line by 0.14 to 0.37 eV, or 14 to 27% of the species' change to the vacuum level. A line also depends on its structure: bonds 0.02 Å shorter moved one molecule's Hf 4f by 0.22 eV.", "substrate": {"about": "Its own lines are of a hole in a supercell of 64 atoms of the bulk crystal, at the slab's calculated lattice. The scales' crystals have lattices of their own, so even a pure metal's line can differ a little from the one that sets its scale.", "binding_energy_eV": {"Mo 3d5/2": {"r²SCAN": 227.9, "RPBE": 227.9, "PBEsol": 227.9}}, "clean_face's_work_function_eV": {"r²SCAN": 5.09, "RPBE": 4.9, "PBEsol": 5.16}, "work_function_with_the_species_in_r²SCAN_eV": 4.14}, "lines": [{"line": "Ru 3d5/2", "atom": "Ru1", "which_is": "Ru in Ru(chd)(CO)3, bonded to 7 C", "atoms_like_it_with_itself": 1, "bond_lengths_ang": {"C": "1.88 to 2.36"}, "height_over_the_clean_face's_outermost_heavy_atom_ang": 1.6, "binding_energy_eV": {"r²SCAN": 280.56, "RPBE": 280.53, "PBEsol": 280.47}, "shifts": [{"from": "free Ru(chd)(CO)3's Ru bonded to 7 C", "eV": {"r²SCAN": -1.76, "RPBE": -1.79, "PBEsol": -1.61}, "initial-state_part_in_r²SCAN_eV": 0.81, "final-state_part_in_r²SCAN_eV": -2.57}], "in_r²SCAN": {"bader_charge_without_and_with_the_hole_e": [0.67, 0.26], "species'_gain_of_bader_electrons_with_the_hole": 0.97, "correction_for_the_hole's_images_already_included_eV": 0.0}}, {"line": "O 1s", "atom": "O2", "which_is": "O in Ru(chd)(CO)3, bonded to C, and to 2 Mo of the surface", "atoms_like_it_with_itself": 2, "bond_lengths_ang": {"C": [1.33], "surface Mo": [2.16, 2.18]}, "height_over_the_clean_face's_outermost_heavy_atom_ang": 0.6, "binding_energy_eV": {"r²SCAN": 531.45, "RPBE": 531.48, "PBEsol": 531.66}, "shifts": [{"from": "free Ru(chd)(CO)3's O bonded to C", "eV": {"r²SCAN": -2.63, "RPBE": -2.61, "PBEsol": -2.38}, "initial-state_part_in_r²SCAN_eV": 0.4, "final-state_part_in_r²SCAN_eV": -3.03}], "in_r²SCAN": {"bader_charge_without_and_with_the_hole_e": [-1.14, -0.76], "species'_gain_of_bader_electrons_with_the_hole": 0.83, "range_of_the_like_atoms'_initial-state_shifts_from_this_one_eV": [0.0, 0.26], "correction_for_the_hole's_images_already_included_eV": 0.0}}, {"line": "C 1s", "atom": "C3", "which_is": "C in Ru(chd)(CO)3, bonded to O and Ru, and to 3 Mo of the surface", "atoms_like_it_with_itself": 2, "bond_lengths_ang": {"O": [1.33], "Ru": [1.97], "surface Mo": [2.13, 2.27, 2.46]}, "height_over_the_clean_face's_outermost_heavy_atom_ang": 0.3, "binding_energy_eV": {"r²SCAN": 284.67, "RPBE": 284.71, "PBEsol": 284.93}, "shifts": [{"from": "free Ru(chd)(CO)3's C bonded to O and Ru", "eV": {"r²SCAN": -3.27, "RPBE": -3.11, "PBEsol": -2.94}, "initial-state_part_in_r²SCAN_eV": 0.22, "final-state_part_in_r²SCAN_eV": -3.49}], "in_r²SCAN": {"bader_charge_without_and_with_the_hole_e": [-0.02, -0.59], "species'_gain_of_bader_electrons_with_the_hole": 1.06, "range_of_the_like_atoms'_initial-state_shifts_from_this_one_eV": [0.0, 0.19], "correction_for_the_hole's_images_already_included_eV": 0.0}}, {"line": "O 1s", "atom": "O4", "which_is": "O in Ru(chd)(CO)3, bonded to C", "atoms_like_it_with_itself": 1, "bond_lengths_ang": {"C": [1.14]}, "height_over_the_clean_face's_outermost_heavy_atom_ang": 3.1, "binding_energy_eV": {"r²SCAN": 532.74, "RPBE": 532.68, "PBEsol": 532.77}, "shifts": [{"from": "free Ru(chd)(CO)3's O bonded to C", "eV": {"r²SCAN": -1.36, "RPBE": -1.43, "PBEsol": -1.29}, "initial-state_part_in_r²SCAN_eV": 0.74, "final-state_part_in_r²SCAN_eV": -2.1}], "in_r²SCAN": {"bader_charge_without_and_with_the_hole_e": [-1.14, -0.72], "species'_gain_of_bader_electrons_with_the_hole": 0.86, "correction_for_the_hole's_images_already_included_eV": -0.03}}, {"line": "C 1s", "atom": "C5", "which_is": "C in Ru(chd)(CO)3, bonded to O and Ru", "atoms_like_it_with_itself": 1, "bond_lengths_ang": {"O": [1.14], "Ru": [1.88]}, "height_over_the_clean_face's_outermost_heavy_atom_ang": 2.5, "binding_energy_eV": {"r²SCAN": 286.29, "RPBE": 286.1, "PBEsol": 286.31}, "shifts": [{"from": "free Ru(chd)(CO)3's C bonded to O and Ru", "eV": {"r²SCAN": -1.7, "RPBE": -1.77, "PBEsol": -1.61}, "initial-state_part_in_r²SCAN_eV": 0.82, "final-state_part_in_r²SCAN_eV": -2.52}], "in_r²SCAN": {"bader_charge_without_and_with_the_hole_e": [1.03, 0.37], "species'_gain_of_bader_electrons_with_the_hole": 0.96, "correction_for_the_hole's_images_already_included_eV": -0.01}}, {"line": "C 1s", "atom": "C6", "which_is": "C in Ru(chd)(CO)3, bonded to H, 2 C and Ru", "atoms_like_it_with_itself": 4, "bond_lengths_ang": {"H": [1.09], "C": [1.4, 1.51], "Ru": [2.36]}, "height_over_the_clean_face's_outermost_heavy_atom_ang": 3.4, "binding_energy_eV": {"r²SCAN": 284.05, "RPBE": 284.09, "PBEsol": 284.21}, "shifts": [{"from": "free Ru(chd)(CO)3's C bonded to H, 2 C and Ru (the one at 290.13 eV in r²SCAN, 1.43, 1.51 and 2.22 Å from its heavy neighbours)", "eV": {"RPBE": -1.08, "PBEsol": -0.94}, "initial-state_part_in_r²SCAN_eV": 1.14, "final-state_part_in_r²SCAN_eV": -2.13}], "in_r²SCAN": {"bader_charge_without_and_with_the_hole_e": [-0.09, -1.19], "species'_gain_of_bader_electrons_with_the_hole": 0.86, "range_of_the_like_atoms'_initial-state_shifts_from_this_one_eV": [-0.02, 0.08], "correction_for_the_hole's_images_already_included_eV": -0.04}}, {"line": "C 1s", "atom": "C7", "which_is": "C in Ru(chd)(CO)3, bonded to 2 H and 2 C", "atoms_like_it_with_itself": 2, "bond_lengths_ang": {"H": [1.09, 1.1], "C": [1.5, 1.54]}, "height_over_the_clean_face's_outermost_heavy_atom_ang": 4.7, "doubt": "With a hole in every cell the work function is under 2 eV, so the species probably draws too many electrons. In one such test, putting the holes twice as far apart cut those by 30%, and the line by 0.11 eV. The hole draws much of an electron from the slab, although it lies over 4 Å above the surface. That state may be weak in a spectrum, whose main line would then lie higher.", "binding_energy_eV": {"r²SCAN": 285.12, "RPBE": 285.19, "PBEsol": 285.19}, "shifts": [{"from": "free Ru(chd)(CO)3's C bonded to 2 H and 2 C", "eV": {"r²SCAN": -0.38, "RPBE": -0.43, "PBEsol": -0.32}, "initial-state_part_in_r²SCAN_eV": 1.06, "final-state_part_in_r²SCAN_eV": -1.44}], "in_r²SCAN": {"bader_charge_without_and_with_the_hole_e": [0.05, -1.06], "species'_gain_of_bader_electrons_with_the_hole": 0.79, "correction_for_the_hole's_images_already_included_eV": -0.24}}, {"line": "Mo 3d5/2", "atom": "Mo8", "which_is": "surface Mo bonded to O and 10 Mo, and to C and O of the species", "atoms_like_it_with_itself": 3, "bond_lengths_ang": {"O": [2.03], "Mo": "2.67 to 3.23", "species C": [2.23], "species O": [2.3]}, "height_over_the_clean_face's_outermost_heavy_atom_ang": -1.1, "binding_energy_eV": {"r²SCAN": 228.16, "RPBE": 228.11, "PBEsol": 228.12}, "shifts": [{"from": "the substrate's own line", "eV": {"r²SCAN": 0.26, "RPBE": 0.22, "PBEsol": 0.22}, "initial-state_part_in_r²SCAN_eV": 0.35, "final-state_part_in_r²SCAN_eV": -0.09}], "in_r²SCAN": {"bader_charge_without_and_with_the_hole_e": [0.61, 0.17], "range_of_the_like_atoms'_initial-state_shifts_from_this_one_eV": [-0.08, 0.11], "correction_for_the_hole's_images_already_included_eV": 0.0}}, {"line": "Mo 3d5/2", "atom": "Mo9", "which_is": "surface Mo bonded to O and 10 Mo, and to 2 C of the species", "atoms_like_it_with_itself": 1, "bond_lengths_ang": {"O": [2.11], "Mo": "2.60 to 3.30", "species C": [2.18, 2.46]}, "height_over_the_clean_face's_outermost_heavy_atom_ang": -1.0, "binding_energy_eV": {"r²SCAN": 228.33, "RPBE": 228.28, "PBEsol": 228.28}, "shifts": [{"from": "the substrate's own line", "eV": {"r²SCAN": 0.44, "RPBE": 0.39, "PBEsol": 0.39}, "initial-state_part_in_r²SCAN_eV": 0.57, "final-state_part_in_r²SCAN_eV": -0.13}], "in_r²SCAN": {"bader_charge_without_and_with_the_hole_e": [0.81, 0.33], "correction_for_the_hole's_images_already_included_eV": 0.0}}, {"line": "Mo 3d5/2", "atom": "Mo10", "which_is": "surface Mo bonded to O and 10 Mo, and to C of the species", "atoms_like_it_with_itself": 1, "bond_lengths_ang": {"O": [2.08], "Mo": "2.60 to 3.22", "species C": [2.13]}, "height_over_the_clean_face's_outermost_heavy_atom_ang": -1.1, "binding_energy_eV": {"r²SCAN": 227.92, "RPBE": 227.89, "PBEsol": 227.88}, "shifts": [{"from": "the substrate's own line", "eV": {"r²SCAN": 0.02, "RPBE": -0.01, "PBEsol": -0.01}, "initial-state_part_in_r²SCAN_eV": 0.11, "final-state_part_in_r²SCAN_eV": -0.09}], "in_r²SCAN": {"bader_charge_without_and_with_the_hole_e": [0.59, 0.12], "correction_for_the_hole's_images_already_included_eV": 0.0}}, {"line": "Mo 3d5/2", "atom": "Mo11", "which_is": "surface Mo bonded to O and 10 Mo, and to O of the species", "atoms_like_it_with_itself": 1, "bond_lengths_ang": {"O": [2.04], "Mo": "2.57 to 3.20", "species O": [2.16]}, "height_over_the_clean_face's_outermost_heavy_atom_ang": -1.0, "binding_energy_eV": {"r²SCAN": 228.28, "RPBE": 228.23, "PBEsol": 228.23}, "shifts": [{"from": "the substrate's own line", "eV": {"r²SCAN": 0.38, "RPBE": 0.33, "PBEsol": 0.33}, "initial-state_part_in_r²SCAN_eV": 0.51, "final-state_part_in_r²SCAN_eV": -0.13}], "in_r²SCAN": {"bader_charge_without_and_with_the_hole_e": [0.68, 0.24], "correction_for_the_hole's_images_already_included_eV": 0.0}}], "agreement_of_the_functionals": {"shifts_whose_sign_they_agree_on": 10, "shifts_whose_sign_they_disagree_on": 0, "other_shifts_within_0.1_eV_of_zero_in_one_or_more": 1, "their_mean_span": "0.14 eV, or 11% of the shifts' mean size"}, "clean_face's_top_atoms'_binding_energies_in_r²SCAN_eV": ["O bonded to 3 Mo, 0.0 Å deep: 530.12", "Mo bonded to 2 O and 10 Mo, 1.1 Å deep: 228.29", "Mo bonded to O and 10 Mo, 1.2 Å deep: 228.05", "Mo bonded to 14 Mo, 3.4 Å deep: 228.01"], "structure": {"about": "In Å, with z along the outward normal. The atoms with lines are numbered, and the rest of the species and the slab's nearest atoms follow.", "cell_ang": [[10.891, 0.0, 0.0], [-3.63, 10.268, 0.0], [0.0, 0.0, 24.0]], "atoms": ["Ru1 0.00 0.00 0.00", "O2 0.84 -2.70 -0.99", "C3 0.46 -1.46 -1.25", "O4 -2.39 -1.16 1.46", "C5 -1.51 -0.72 0.87", "C6 0.21 1.53 1.78", "C7 0.44 -0.63 3.08", "Mo8 0.42 2.32 -2.66", "Mo9 -1.24 -0.26 -2.56", "Mo10 1.35 -0.19 -2.72", "Mo11 2.23 -2.88 -2.64", "C -0.13 0.80 3.06", "C 1.13 -1.00 1.80", "C 1.90 -0.06 1.10", "C 1.41 1.30 1.10", "H 0.28 1.38 3.89", "H -1.21 0.79 3.20", "H 1.18 -0.73 3.89", "H -0.35 -1.35 3.31", "H 1.35 -2.05 1.64", "H 2.73 -0.35 0.47", "H 1.87 2.04 0.46", "H -0.28 2.48 1.61", "C -0.89 1.36 -1.14", "O -1.06 2.64 -0.93", "O 1.90 3.18 -1.57", "O 3.69 -1.97 -1.55", "O 2.89 0.63 -1.59", "O -2.86 -1.15 -1.54", "Mo -2.25 2.27 -2.72", "Mo -0.39 -2.90 -2.78", "Mo 3.09 -5.30 -2.79", "Mo 2.30 1.05 -4.96", "Mo 0.46 -1.55 -4.94", "Mo -0.45 1.01 -4.93", "Mo 1.38 3.59 -4.92", "Mo 1.36 -4.12 -4.97", "Mo 3.19 -1.54 -4.90", "Mo 5.05 -2.89 -2.74", "Mo 4.18 -0.35 -2.76", "Mo 3.25 2.24 -2.78", "Mo -2.26 -1.57 -4.91", "O -3.74 1.45 -1.56", "Mo -4.13 -0.18 -2.75", "O -1.87 -3.70 -1.60", "O 4.56 -4.54 -1.60", "Mo 2.33 4.79 -2.75", "Mo 0.48 -5.47 -2.78", "Mo -1.35 3.58 -4.95"]}, "run_times": ["the ground state of a slab in VASP, in PBEsol and then RPBE and then r²SCAN (93 atoms): 5,984 s on 16 vCPUs (AMD EPYC).", "a core hole of a slab in VASP, in PBEsol and then RPBE and then r²SCAN, 11 runs (93 atoms): 2,961 to 4,459 s each on 16 vCPUs (AMD EPYC, Intel Xeon)."]}